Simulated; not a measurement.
{"material": "amorphous Hf₄₂La₃₁Zr₁₆Ti₁₁ oxide", "family": "amorphous high-κ oxides", "design": {"base": "Hf", "second": "La", "second_percent": 31, "third": "Ti", "third_percent": 11, "fourth": "Zr", "fourth_percent": 16, "nitrogen": 0}, "nominal_atomic_percent": {"Hf": 14.76, "La": 10.9, "O": 64.85, "Ti": 3.87, "Zr": 5.62}, "method": "One cell of this glass, which learned potentials quenched from the melt and DFT then relaxed. One cell's values scatter about the glass's. Springs kept the hot anions from pairing. So fast a quench leaves more disorder than a real glass has, and the composition may really crystallise or unmix. VASP then calculated the cells in r²SCAN+rVV10 at one k-point, without spin. A cell counts as relaxed if no force is over 0.15 eV/Å. A learned potential proposes how the ions follow a strain or a field, and directions in which it slides are pinned. That can leave one cell's modulus a fifth too high. The moduli are Voigt's averages, an upper bound. Neighbours are counted within 1.32 times the cation's usual distance to its three nearest anions, and their means are over the cations. The mean bond length averages each kind of bond's median. The formation energy is from the elements' crystals and molecules, whose runs had their own cutoff and k-meshes, with no correction. The electrons' responses are plain r²SCAN's. The spectrum is of independent electrons on a finer mesh, with the empty bands raised by HSE06's shift. Tauc's line is fitted where α is 30,000 to 200,000 per cm, and no gap is given where it ends well below the cells' lowest transitions. The index is at 633 nm, from ε∞ in a finite field, with that spectrum's dispersion.", "check_against_measurements": {"summary": "Against measurements on dense films and bulk glasses of oxides and oxynitrides, this method's mean error, and its root-mean-square error in a change, were: density 1% low and 5% (45 cases); Young's modulus 18% low and 21% (29 cases); index 1% high and 3% (34 cases); dielectric constant κ 3% low and 37% (76 cases); Tauc gap 13% low and 23% (31 cases, and 1 with no value). Over amorphous materials of all sorts, they were 1% high and 2% for 50 bond lengths, and 1% high and 13% for 53 coordination numbers. No formation energy or thermal conductivity was compared.", "properties": {"density": {"bar": "met", "least_change_taken_as_resolved": "12%"}, "Young's modulus": {"bar": "missed, with an error in a change of 21% (23% among films), against a bar of 11% and 64% for predicting no change", "least_change_taken_as_resolved": "26%"}, "refractive index": {"bar": "missed, with an error in a change of 4.1% among films, against a bar of 3.5% and 19% for predicting no change", "least_change_taken_as_resolved": "7%"}, "dielectric constant κ": {"bar": "missed, with an error in a change of 37% (45% among films), against a bar of 15% and 90% for predicting no change", "least_change_taken_as_resolved": "57%"}, "Tauc gap": {"bar": "missed, with an error in a change of 23%, against a bar of 9% and 39% for predicting no change", "least_change_taken_as_resolved": "26%"}, "mean bond length": {"bar": "missed, with an error in a change of 2.7% among films, against a bar of 2% and 22% for predicting no change", "least_change_taken_as_resolved": "4%"}, "mean coordination number": {"bar": "missed, with an error in a change of 13% (15% among films), against a bar of 10% and 69% for predicting no change", "least_change_taken_as_resolved": "17%"}}}, "known_limit": "In the comparison with measurements, five of nine films with much La or Zr had a calculated κ of 1.6 to 1.8 times the measured one, though two of LaLuO₃ had a third too little. So a rise in κ that comes from adding either may not be real.", "atoms_in_the_cell": {"Hf": 15, "La": 12, "O": 66, "Ti": 4, "Zr": 5}, "density_g_per_cm3": 7.13, "youngs_modulus_gpa": 114.245, "mean_coordination": 6.722, "mean_bond_length_angstrom": 2.266, "formation_energy_ev_per_atom": -3.693, "static_dielectric_constant": 20.938, "refractive_index": 2.101, "tauc_gap_ev": 4.728, "bulk_modulus_gpa": 95.667, "shear_modulus_gpa": 43.908, "electronic_dielectric_constant": 4.27, "hse06_gap_between_levels_at_gamma_ev": 4.547, "failures": [], "structure_from_the_learned_potential": {"cubic_cell_side_angstrom": 11.251, "positions_angstrom": {"Hf": [[10.726, 1.264, 6.491], [4.403, 7.533, 4.713], [9.861, 9.8, 8.485], [3.505, 1.482, 3.052], [4.263, 7.841, 7.994], [4.37, 4.978, 2.969], [11.18, 11.148, 3.425], [1.381, 0.973, 0.645], [7.274, 4.344, 9.593], [10.073, 7.988, 3.239], [1.132, 8.602, 10.968], [9.664, 3.147, 4.1], [4.832, 10.417, 6.101], [7.164, 2.508, 2.196], [2.012, 7.521, 2.559]], "La": [[4.519, 2.771, 11.128], [7.489, 5.834, 5.594], [1.07, 4.964, 4.99], [0.825, 7.013, 8.094], [7.012, 0.247, 8.553], [3.703, 6.128, 10.715], [6.535, 2.126, 5.548], [1.284, 3.299, 8.983], [9.304, 2.221, 10.924], [9.201, 10.0, 0.664], [3.163, 10.983, 9.064], [6.721, 7.213, 1.962]], "O": [[5.466, 7.398, 9.532], [7.022, 3.385, 0.356], [9.654, 4.959, 5.263], [8.785, 2.566, 6.11], [4.106, 7.17, 2.76], [6.638, 9.619, 2.075], [2.639, 8.69, 4.024], [6.832, 10.989, 5.916], [0.221, 3.591, 3.187], [9.386, 11.171, 7.155], [1.317, 1.374, 7.633], [5.314, 6.763, 6.569], [7.484, 0.73, 0.805], [2.392, 5.367, 2.41], [3.595, 8.618, 6.25], [7.784, 6.622, 10.531], [7.004, 9.459, 10.755], [2.973, 3.53, 7.07], [0.638, 6.609, 10.462], [1.267, 7.317, 5.978], [8.255, 7.712, 4.064], [10.79, 0.376, 1.376], [0.324, 9.342, 7.541], [9.267, 10.042, 3.064], [10.346, 8.599, 10.201], [0.328, 6.714, 3.469], [2.667, 1.593, 10.267], [9.288, 4.544, 10.285], [0.361, 8.649, 1.624], [9.092, 7.553, 1.443], [8.209, 8.675, 8.25], [3.533, 5.53, 5.019], [2.556, 2.513, 1.536], [10.7, 5.236, 1.238], [4.739, 0.627, 1.567], [9.987, 1.13, 4.397], [1.848, 0.282, 2.568], [5.919, 6.04, 3.875], [0.054, 4.961, 7.581], [5.052, 3.03, 2.788], [5.697, 4.152, 6.367], [7.015, 0.866, 3.489], [4.741, 1.109, 7.153], [2.445, 4.327, 10.891], [5.139, 5.348, 1.197], [5.285, 4.464, 9.651], [11.224, 3.068, 5.769], [7.578, 3.622, 3.904], [1.394, 10.565, 10.699], [2.713, 7.938, 0.705], [3.232, 6.037, 8.11], [5.32, 0.299, 10.282], [10.298, 2.577, 8.261], [0.333, 2.616, 0.02], [8.219, 4.911, 7.769], [2.751, 2.705, 4.466], [11.245, 9.326, 4.342], [2.643, 8.449, 9.23], [9.119, 2.64, 2.115], [4.177, 0.493, 4.674], [5.68, 9.087, 4.618], [2.837, 10.749, 6.738], [9.22, 11.167, 9.841], [0.976, 0.284, 5.261], [7.433, 2.431, 9.114], [5.231, 9.711, 8.028]], "Ti": [[7.145, 8.062, 9.638], [6.018, 10.954, 0.678], [9.744, 3.97, 7.133], [4.146, 4.934, 6.733]], "Zr": [[1.534, 9.342, 5.743], [7.366, 10.227, 3.945], [9.916, 6.289, 11.108], [1.057, 4.096, 1.409], [2.784, 1.572, 6.171]]}}, "structure_relaxed_by_dft": {"cubic_cell_side_angstrom": 11.209, "positions_angstrom": {"Hf": [[10.691, 1.248, 6.46], [4.388, 7.505, 4.705], [9.824, 9.749, 8.451], [3.498, 1.476, 3.031], [4.239, 7.812, 7.982], [4.343, 4.951, 2.968], [11.147, 11.105, 3.395], [1.367, 0.981, 0.63], [7.236, 4.333, 9.567], [10.033, 7.951, 3.229], [1.129, 8.584, 10.939], [9.635, 3.132, 4.065], [4.812, 10.369, 6.074], [7.131, 2.482, 2.184], [2.008, 7.521, 2.56]], "La": [[4.503, 2.765, 11.066], [7.467, 5.803, 5.554], [1.069, 4.949, 4.993], [0.811, 6.986, 8.092], [6.971, 0.227, 8.523], [3.64, 6.134, 10.711], [6.502, 2.112, 5.515], [1.285, 3.292, 8.941], [9.263, 2.198, 10.864], [9.149, 9.947, 0.674], [3.11, 10.934, 9.011], [6.671, 7.184, 1.936]], "O": [[5.434, 7.342, 9.52], [7.005, 3.381, 0.337], [9.623, 4.941, 5.229], [8.761, 2.558, 6.089], [4.087, 7.143, 2.751], [6.631, 9.585, 2.073], [2.655, 8.682, 4.019], [6.812, 10.947, 5.915], [0.235, 3.565, 3.164], [9.348, 11.109, 7.116], [1.325, 1.35, 7.608], [5.303, 6.737, 6.565], [7.455, 0.726, 0.769], [2.386, 5.374, 2.368], [3.567, 8.574, 6.243], [7.741, 6.566, 10.507], [6.965, 9.396, 10.722], [2.943, 3.53, 7.027], [0.705, 6.564, 10.476], [1.264, 7.276, 5.978], [8.217, 7.734, 4.085], [10.736, 0.389, 1.362], [0.349, 9.32, 7.529], [9.26, 9.998, 3.052], [10.309, 8.503, 10.133], [0.34, 6.697, 3.47], [2.648, 1.58, 10.232], [9.279, 4.534, 10.214], [0.336, 8.638, 1.629], [9.042, 7.52, 1.442], [8.159, 8.639, 8.211], [3.525, 5.516, 5.008], [2.54, 2.517, 1.535], [10.629, 5.232, 1.262], [4.76, 0.663, 1.572], [9.949, 1.121, 4.377], [1.855, 0.267, 2.536], [5.891, 6.012, 3.846], [0.053, 4.938, 7.545], [5.046, 3.017, 2.775], [5.673, 4.134, 6.326], [7.013, 0.845, 3.474], [4.716, 1.114, 7.138], [2.447, 4.291, 10.834], [5.121, 5.332, 1.192], [5.251, 4.448, 9.582], [11.187, 3.045, 5.748], [7.554, 3.611, 3.881], [1.324, 10.54, 10.637], [2.722, 7.984, 0.725], [3.195, 6.018, 8.102], [5.272, 0.274, 10.245], [10.263, 2.548, 8.235], [0.327, 2.624, 0.011], [8.178, 4.901, 7.736], [2.764, 2.731, 4.43], [0.01, 9.285, 4.326], [2.636, 8.422, 9.225], [9.085, 2.631, 2.092], [4.187, 0.521, 4.663], [5.66, 9.056, 4.608], [2.837, 10.715, 6.686], [9.194, 11.107, 9.797], [0.988, 0.293, 5.22], [7.393, 2.421, 9.065], [5.203, 9.664, 7.999]], "Ti": [[7.108, 8.003, 9.6], [5.994, 10.9, 0.673], [9.697, 3.944, 7.12], [4.136, 4.922, 6.731]], "Zr": [[1.521, 9.305, 5.733], [7.364, 10.158, 3.97], [9.878, 6.269, 11.064], [1.042, 4.1, 1.389], [2.782, 1.583, 6.132]]}}, "run_times": ["melt and quench on the learned potential PET-MAD-S 1.6 (with VASP's single points, to correct its pressure), 6 runs (97 to 102 atoms): 6,234 to 20,301 s each on 4 vCPUs (AMD EPYC).", "r²SCAN+rVV10 relaxation in VASP, 6 runs (97 to 102 atoms): 545 to 3,494 s each on 16 vCPUs (AMD EPYC).", "r²SCAN response to a field in VASP, 4 runs (97 to 102 atoms): 1,586 to 4,214 s each on 16 vCPUs (AMD EPYC, Intel Xeon).", "r²SCAN+rVV10 force constants in VASP, 4 runs (97 to 102 atoms): 858 to 2,278 s each on 16 vCPUs (AMD EPYC).", "r²SCAN+rVV10 elastic constants in VASP, 6 runs (97 to 102 atoms): 855 to 3,975 s each on 16 vCPUs (AMD EPYC, Intel Xeon).", "HSE06 levels in VASP, 4 runs (97 to 102 atoms): 470 to 633 s each on 16 vCPUs (AMD EPYC, Intel Xeon).", "r²SCAN optical spectrum in VASP, 4 runs (97 to 102 atoms): 858 to 1,426 s each on 16 vCPUs (AMD EPYC, Intel Xeon)."]}